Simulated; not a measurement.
{"formula": "Ti3InN", "space_group": "C2/m", "property": "plasma frequency and Fermi velocity", "method": {"name": "r²SCAN", "program": "The DFT code and BoltzTraP2 26.3.1", "known_error": "In our tests on 28 metals, its plasma frequencies missed the measured ones by 13% in the median and were mostly too high, most of all in the magnets Fe and FeSn, at 1.7 and 2.6 times the measured."}, "notes": ["BoltzTraP2 interpolated the bands from 988 irreducible k-points. The sums over the Fermi surface are at 300 K, without spin–orbit coupling. The plasma frequency is Drude's, unscreened. All electrons are taken to have one mean free path λ, which isn't calculated. Correlations that make electrons heavier are left out."], "caution": "The crystal's structure or ground state is in some doubt; see the notes after the results.", "values": {"plasma_frequency_eV": 2.34, "rms_fermi_velocity_1e5_m_per_s": 2.3, "resistivity_times_mean_free_path_1e-16_ohm_m2": 22.1, "lowest_plasma_frequency_eV": 2.05, "highest_plasma_frequency_eV": 2.61, "resistivity_times_mean_free_path_along_best_axis_1e-16_ohm_m2": 18.1, "resistivity_times_mean_free_path_along_worst_axis_1e-16_ohm_m2": 27.7}, "structure": {"cell": {"a": 9.877, "b": 4.147, "c": 8.098, "beta": 115.19}, "sites": [["Ti", "4i", 0.1107, 0, 0.1826], ["Ti", "4i", 0.1327, 0, 0.6836], ["Ti", "4i", 0.3536, 0, 0.0544], ["In", "4i", 0.386, 0, 0.5716], ["N", "4i", 0.1206, 0, 0.9318]], "relaxed_in": "r²SCAN", "starting_structure": "a calculated one from the Alexandria database"}, "ground_state": {"method": "r²SCAN", "program": "dft", "energy_above_hull_meV_per_atom": 58, "magnetic_order": "none"}, "notes_on_the_results": {"notes": ["The plasma frequency is 2.61 eV at 8° from c, 2.32 at 8° from the normal to the bc plane and 2.05 along b, with a root mean square of 2.34. On their own k-mesh, these sums have 0.59 states per eV and atom at the Fermi level.", "The resistivity times λ is 18.1 × 10⁻¹⁶ Ω m² at 4° from c, 22.6 at 4° from the normal to the bc plane and 27.7 along b, with a harmonic mean of 22.1.", "The remaining notes are on the crystal's structure and ground state.", "The crystal lies 58 meV per atom above another structure of this formula, one from OQMD in space group Cmcm.", "Another structure of this formula, one from the Materials Project in space group Pm-3m, lies 25 meV per atom below the crystal."]}, "run_times": {"this_property": ["r²SCAN single point with band energies, 5 runs (10 atoms, 288 k-points): from 10 s (bands at 148 k-points) to 20 s (bands at 988 k-points) on 16 vCPUs (AMD EPYC), summing to 76 s.", "BoltzTraP2, band interpolation and Boltzmann transport, 3 runs (10 atoms, 5 bands): from 3 s (148 irreducible k-points) to 6 s (988 irreducible k-points) on 4 vCPUs (AMD EPYC), summing to 13 s.", "Together these used 21 vCPU-minutes."]}}